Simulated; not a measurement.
{"property": "core-level binding energies and their shifts (XPS)", "surface": "bare amorphous HfO₂", "species": "EtSH (ethanethiol), after a reaction on the surface. It is split into C2H5S (bonded to the surface's Hf) and H (bonded to the surface's O). Within the adsorbate 1 S–H bond opened.", "structure_from": "r²SCAN+rVV10 in our DFT code relaxed it, after a search with a learned potential. That search was for the whole adsorbate and met this product on the way, so other products may lie lower, and the barrier to it wasn't calculated. In that functional it lies at -2.15 eV from the clean slab and the free adsorbate.", "series": ["Core levels of the products of the adsorption of EtSH on bare HfO₂, changing its form and face", "Core levels of the products of the adsorption of EtSH on amorphous HfO₂, changing how the surface is ended"], "slab": "The slab was cut from a glass that the learned potential PET-MAD-S 1.6 quenched from the melt, and that r²SCAN+rVV10 relaxed to zero stress. Its lower part is held, and carries three split water molecules. That potential placed the water, and annealed the slab, and r²SCAN+rVV10 then chose among several forms. Here its cell has 59 O, 28 Hf, 12 H, 2 C and S in all, on 1.19 nm², which makes 0.84 of the added species per nm². This is one patch of 1.2 nm² of one glass, whose sites differ from each other and from other patches'.", "definition": "A binding energy is the energy that takes one electron out of that atom's core shell, with the other electrons relaxed and the nuclei held, as in the main line of an X-ray photoelectron spectrum (XPS). It counts from the clean face's vacuum level, with the substrate's own lines held where they are on the clean face, as spectra are aligned in practice. A measured spectrum counts from the sample's Fermi level, and so lies several eV lower, so it's the distances between the lines here, the substrate's included, that compare with one. A shift is this line less the other, so that a positive one is a higher binding energy. Its initial-state part is the change in the depth of the shell's Kohn–Sham level without a hole, and its final-state part is the rest, which is negative where the hole is better screened. Satellites, multiplets and vibrations are left out.", "method": "Plane-wave PAW DFT in VASP 6.6.1, in r²SCAN, HSE06 and PBEsol, all on that one structure, with a cutoff of 450 eV, real-space projectors, Gaussian smearing of 0.05 eV, the Γ point, and the Coulomb kernel cut off across the vacuum. The PAW files are O, Hf_sv_GW, H, C and S_GW. Each energy is the difference of two self-consistent total energies, with and without the hole (ΔSCF). The hole is spherical and has no spin, and the rest of the core is frozen. The runs have no spin. The electron leaves the slab. Our own classical correction turns the thin slab, with a hole in every cell, into a thick solid with one hole. It treats the hole as a charge in a layered dielectric (after Komsa and Pasquarello, Phys. Rev. Lett. 110, 095505, 2013), whose permittivity is the slab's own answer to a field in r²SCAN. With a hole the bands' fillings are held, with few or no empty bands, so VASP's warnings of too few bands and of their order are expected. The energy is minimised until a step gains under 3 meV, or for at most 16 steps (twice, if those still gain over 30), in PBEsol from the ground state's orbitals, and then in each other functional from the last one's. That aims at the state which grows out of the ground state, though where the hole pulls an empty level down, electrons can drift into it. Charges are Bader's, from critic2, and count the hole's own. They're only a rough guide to a shift, since a hole makes its atom's basin swell, and the border between two atoms of one element moves easily. So a species' gain of Bader electrons overstates what the hole draws from the slab, most of all where its atom is bonded to the surface. A bond here is a distance within about 0.4 Å of the sum of two covalent radii.", "scale": "The calculation gives only differences, so each functional is made to match one measured line of each element, which no shift depends on: S 2p3/2 at 170.2 eV in H2S gas (as given by Jolly, 1980); C 1s at 290.84 eV in CH4 gas (as given by Wang and Chong, 2025); Hf 4f7/2 at 14.2 eV from the Fermi level in hafnium (as given by the X-Ray Data Booklet), with HSE06 made to match r²SCAN on HfCl4 gas instead; O 1s at 539.9 eV in H2O gas (as given by Ozaki et al., 2016). ", "known_errors": "Our lab check was on OH, water and small molecules on oxides, half of them on TiO₂. r²SCAN missed 14 measured shifts between two lines of one element in one sample by 0.30 eV on average, or 11% of their mean size (HSE06 by 0.31 eV and PBEsol by 0.29 eV), and by 1.1 at most, and had the right sign in 14 of the 14 of 0.2 eV or more. It missed 4 distances between lines of unlike elements by 0.34 eV on average, or 0.16% (HSE06 by 0.26 eV and PBEsol by 0.53 eV), and by 0.5 at most. That met our own marks. It had no case like this one, with such a species on this sort of substrate, so these values' errors may be larger. A transition metal's own line in a compound is less sure: r²SCAN missed 6 measured shifts of Ti, Cr, Fe and Co between gases by 0.45 eV on average, or 18% (HSE06 by 0.30 eV). The scale of Hf is set in a metallic crystal, and carries over to other materials less well. On such scales r²SCAN's binding energies of gases were off from measurements by -0.1 to +0.1 eV for Sn, -1.2 to -0.3 eV for Ti, -1.1 to -0.3 eV for Cr, +0.3 to +0.4 eV for Fe and +0.2 to +0.9 eV for Co (at most 0.3%), and no other element was tested. A distance between such a line and another element's has that error too, and shifts between like compounds should be surer. On the molecules by which we chose the PAW files, r²SCAN's shifts differed on average from those of all-electron PySCF, whose whole core relaxes, by 0.29 eV for S (6%; 6 molecules; 0.05 eV in the final-state part alone), 0.05 eV for C (1%; 10 molecules; 0.03 eV in the final-state part alone), 0.04 eV for Hf (2%; 3 molecules; 0.25 eV in the final-state part alone) and 0.03 eV for O (2%; 8 molecules; 0.05 eV in the final-state part alone). In tests on a few insulators and semiconductors, a line moved by 0.03 eV on average and 0.16 at most with the holes twice as far apart, at the same coverage (21 holes, in PBEsol); by 0.03 eV on average and 0.10 at most with a thicker slab (9 holes, in PBEsol); by 0.01 eV on average and 0.08 at most with a finer k-mesh (15 holes, in PBEsol); by 0.03 eV on average and 0.13 at most with a cutoff of 600 eV and exact projectors (9 holes, in r²SCAN). Between our thin slabs of one compound, the distance of the substrate's own lines from each other varies by up to about 0.4 eV (0.7 in SrTiO₃). No shift of a surface species from a free molecule was checked against measurements, and such a one also has the error of the face's vacuum level. The lines are for this coverage, and include the field of the species in the other cells. In three PBEsol tests outside metals, a quarter of the coverage moved a line by 0.14 to 0.37 eV, or 14 to 27% of the species' change to the vacuum level. A line also depends on its structure: bonds 0.02 Å shorter moved one molecule's Hf 4f by 0.22 eV.", "substrate": {"about": "Its own lines are of a hole on one atom near the clean slab's middle, which is only 5 Å under its outermost atoms, moved by their initial-state shifts to the mean of that element's atoms there.", "binding_energy_eV": {"Hf 4f7/2": {"r²SCAN": 21.77, "HSE06": 21.77, "PBEsol": 21.44}, "O 1s": {"r²SCAN": 535.61, "HSE06": 535.62, "PBEsol": 535.77}}, "standard_deviation_of_those_atoms'_levels_in_r²SCAN_eV": {"Hf": 0.26, "O": 0.36}, "electronic_permittivity_in_the_slab's_middle_in_r²SCAN": 4.4, "change_of_the_vacuum_level_from_the_clean_face's_in_r²SCAN_eV": -0.1}, "lines": [{"line": "S 2p3/2", "atom": "S1", "which_is": "S in C2H5S, bonded to C, and to Hf of the surface", "atoms_like_it_with_itself": 1, "bond_lengths_ang": {"C": [1.84], "surface Hf": [2.46]}, "height_over_the_clean_face's_outermost_heavy_atom_ang": 0.7, "binding_energy_eV": {"r²SCAN": 166.43, "HSE06": 166.45, "PBEsol": 166.57}, "shifts": [{"from": "free EtSH's S bonded to H and C", "eV": {"r²SCAN": -2.74, "HSE06": -2.74, "PBEsol": -2.65}, "initial-state_part_in_r²SCAN_eV": -0.67, "final-state_part_in_r²SCAN_eV": -2.07}], "in_r²SCAN": {"bader_charge_without_and_with_the_hole_e": [-0.59, -0.32], "species'_gain_of_bader_electrons_with_the_hole": 0.31, "correction_for_the_hole's_images_already_included_eV": 2.75}}, {"line": "C 1s", "atom": "C2", "which_is": "C in C2H5S, bonded to 2 H, C and S", "atoms_like_it_with_itself": 1, "bond_lengths_ang": {"H": [1.09, 1.09], "C": [1.52], "S": [1.84]}, "height_over_the_clean_face's_outermost_heavy_atom_ang": 1.4, "binding_energy_eV": {"r²SCAN": 289.84, "HSE06": 289.86, "PBEsol": 289.87}, "shifts": [{"from": "free EtSH's C bonded to 2 H, C and S", "eV": {"r²SCAN": -1.7, "HSE06": -1.69, "PBEsol": -1.71}, "initial-state_part_in_r²SCAN_eV": -0.21, "final-state_part_in_r²SCAN_eV": -1.49}], "in_r²SCAN": {"bader_charge_without_and_with_the_hole_e": [-0.04, -1.1], "species'_gain_of_bader_electrons_with_the_hole": 0.21, "correction_for_the_hole's_images_already_included_eV": 2.87}}, {"line": "C 1s", "atom": "C3", "which_is": "C in C2H5S, bonded to 3 H and C", "atoms_like_it_with_itself": 1, "bond_lengths_ang": {"H": [1.09, 1.09, 1.09], "C": [1.52]}, "height_over_the_clean_face's_outermost_heavy_atom_ang": 2.9, "binding_energy_eV": {"r²SCAN": 289.73, "HSE06": 289.74, "PBEsol": 289.74}, "shifts": [{"from": "free EtSH's C bonded to 3 H and C", "eV": {"r²SCAN": -1.17, "HSE06": -1.17, "PBEsol": -1.17}, "initial-state_part_in_r²SCAN_eV": -0.12, "final-state_part_in_r²SCAN_eV": -1.05}], "in_r²SCAN": {"bader_charge_without_and_with_the_hole_e": [0.06, -1.07], "species'_gain_of_bader_electrons_with_the_hole": 0.17, "correction_for_the_hole's_images_already_included_eV": 3.14}}, {"line": "Hf 4f7/2", "atom": "Hf4", "which_is": "surface Hf bonded to 5 O, and to S of the species", "atoms_like_it_with_itself": 1, "bond_lengths_ang": {"O": [2.03, 2.07, 2.18, 2.21, 2.23], "species S": [2.46]}, "height_over_the_clean_face's_outermost_heavy_atom_ang": -1.7, "binding_energy_eV": {"r²SCAN": 21.58, "HSE06": 21.57, "PBEsol": 21.25}, "shifts": [{"from": "the substrate's own line", "eV": {"r²SCAN": -0.2, "HSE06": -0.2, "PBEsol": -0.19}, "initial-state_part_in_r²SCAN_eV": -0.08, "final-state_part_in_r²SCAN_eV": -0.12}], "in_r²SCAN": {"bader_charge_without_and_with_the_hole_e": [2.53, 2.58], "correction_for_the_hole's_images_already_included_eV": 2.53}}, {"line": "O 1s", "atom": "O5", "which_is": "surface O bonded to H and 2 Hf", "atoms_like_it_with_itself": 1, "bond_lengths_ang": {"H": [0.97], "Hf": [2.16, 2.18]}, "height_over_the_clean_face's_outermost_heavy_atom_ang": -0.5, "binding_energy_eV": {"r²SCAN": 536.97, "HSE06": 536.97, "PBEsol": 536.99}, "shifts": [{"from": "the substrate's own line", "eV": {"r²SCAN": 1.37, "HSE06": 1.35, "PBEsol": 1.21}, "initial-state_part_in_r²SCAN_eV": 0.4, "final-state_part_in_r²SCAN_eV": 0.97}], "in_r²SCAN": {"bader_charge_without_and_with_the_hole_e": [-1.35, -0.82], "correction_for_the_hole's_images_already_included_eV": 2.54}}], "agreement_of_the_functionals": {"shifts_whose_sign_they_agree_on": 5, "shifts_whose_sign_they_disagree_on": 0, "their_mean_span": "0.06 eV, or 4% of the shifts' mean size"}, "clean_face's_top_atoms'_binding_energies_in_r²SCAN_eV": ["O bonded to 3 Hf, 2.7 Å deep: 535.61", "Hf bonded to 5 O, 0.8 Å deep: 21.31", "Hf bonded to 5 O, 1.9 Å deep: 21.94", "O bonded to 2 Hf, 0.5 Å deep: 534.55", "O bonded to 2 Hf, 0.4 Å deep: 535.39", "Hf bonded to 6 O, 1.3 Å deep: 21.36", "Hf bonded to 6 O, 2.1 Å deep: 22.14", "Hf bonded to 7 O, 2.2 Å deep: 22.02", "O bonded to 4 Hf, 2.2 Å deep: 536.06"], "structure": {"about": "In Å, with z along the outward normal. The atoms with lines are numbered, and the rest of the species and the slab's nearest atoms follow.", "cell_ang": [[11.045, 0.0, 0.0], [-0.301, 10.819, 0.0], [0.0, 0.0, 25.0]], "atoms": ["S1 0.00 0.00 0.00", "C2 1.05 -1.32 0.73", "C3 1.12 -1.18 2.24", "Hf4 -0.50 -0.56 -2.34", "O5 0.58 3.22 -1.13", "H 1.75 -1.97 2.65", "H 1.55 -0.22 2.52", "H 0.13 -1.25 2.68", "H 2.04 -1.24 0.29", "H 0.62 -2.29 0.46", "H 0.35 2.67 -0.37", "O 0.86 -2.06 -2.47", "O 0.48 0.78 -3.57", "Hf 2.13 4.65 -1.60", "Hf -0.30 2.72 -3.06", "O -1.57 1.31 -2.02", "O -1.64 -2.42 -2.00", "O -2.12 -0.50 -3.88", "O 1.55 3.73 -3.30", "O 3.70 -1.62 -1.47", "O 1.95 -4.46 -0.70", "O -1.03 -6.10 -2.71", "Hf 2.51 -3.13 -2.06", "O 3.78 3.67 -1.14", "Hf -3.24 -2.19 -3.23", "Hf -3.36 1.20 -3.03", "O -0.54 -3.23 -4.67", "Hf -0.66 -4.07 -2.81", "O -4.06 -0.57 -2.16"]}, "run_times": ["the ground state of a slab in VASP, in PBEsol and then r²SCAN and then HSE06, with its answer to a field (102 atoms): 1,547 s on 16 vCPUs (Intel Xeon).", "a core hole of a slab in VASP, in PBEsol and then r²SCAN and then HSE06, 5 runs (102 atoms): 988 to 1,601 s each on 16 vCPUs (AMD EPYC, Intel Xeon)."]}